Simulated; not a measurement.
{"subject": "Diffusion of Na along the coincidence interface of Cu(111) with β-Si3N4(0001)", "series": ["Solutes and the host's own atoms diffusing along the coincidence interface of Cu(111) with β-Si3N4(0001), in which the moving element changes", "Diffusion of Na along interfaces of Cu (fcc), in which the liner or cap changes"], "method": "Plane-wave PAW r²SCAN, at a cutoff of 510 eV, with no spin–orbit coupling, zero-point energy, tunnelling or entropy. The periodic cell has 116 sites and one defect, 7.6 Å from its images. Its size is fixed, as are the atoms at its second interface, 14.0 Å away through the Cu and 11.9 Å on the other side. The perfect crystal's cell has 108 sites, and meshes that are about as dense. A learned potential proposed the defect's forms and the hops between them, some of several atoms at once, from 4.5 Å into the Cu, where heights are negative, to 1.0 Å beyond the interface. The guest wasn't tried on the sites of the Si3N4 or inside that, where it may lie lower. An optimiser of ours then relaxed on r²SCAN's forces the forms that might be lowest, and the forms and saddles of the lowest routes, aiming at 0.03 eV/Å, on 6 k-points and with a Gaussian smearing of 0.25 eV. Those runs had no spin. It passed by those of the host's hops that the potential, corrected by the case's DFT results, put about 0.3 eV or more under their route's top. Hops in which atoms pass from site to site in a ring round the cell were left out. Each relaxed hop was traced from end to end, in steps that move no atom by more than about 1 Å, so a short one may have no points but its ends and its top. No frequencies were calculated. Each energy is a single point on 42 k-points, with a search for lower electronic states, extrapolated from a smearing of 0.15 eV. There the program solves a few k-points and interpolates to the rest, and the search's trials take a coarser mesh. The other methods are such single points on r²SCAN's deciding structures, on 42 k-points, scaled to their own volume of Cu: PBEsol (480 eV, lengths × 0.9964) and RPBE (480 eV, lengths × 1.0269). Lengths, charges and moments are r²SCAN's. A route is a chain of hops that carries Na on without end, at least partly along the named direction, and its migration barrier is its highest point over that defect's lowest form. A guest and its vacancy or extra atom travel together, within about half the cell's width, so routes on which they part are left out. Each activation energy counts from the lowest state in its own cell, so where the interface binds the mover it can have a higher one than the crystal and still carry more. An activation energy adds the cost of forming that defect from the lowest state of Na in the same cell, with the host's atoms taken from or given to the perfect crystal.", "known_errors": "In random cases without a gap, a second search, twice as hard and on another potential, changed the easiest direction's value by 0.03 eV on average (2% of the mean value), and by over 0.1 eV in 4 of 32, and the other direction's by 0.02 eV on average (1% of the mean value), and by over 0.1 eV in 3 of 32. In tests, mostly of metals' grain boundaries, a new search in a cell of about twice the area changed the easiest direction's value by 0.15 eV on average (8% of the mean value), and by over 0.1 eV in 7 of 12, and the other direction's by 0.13 eV on average (6% of the mean value), and by over 0.1 eV in 3 of 11. One ordered boundary or interface at 0 K isn't a real one, which is more disordered and has many routes.", "lab_check": "This sort missed its lab check, of activation energies along wires' interfaces. Differences between liners or caps were off by 0.39 eV, or 128% of their measured size. Real liners and caps are often amorphous, and ours are crystals.", "clean_interface": {"method": "r²SCAN", "surface_cells_of_wire_and_partner": [9, 1], "angle_between_their_shortest_lattice_vectors_deg": 0.0, "wire_strain_percent": 0, "partner_principal_strains_percent": [-0.3, -0.3], "wire_thickness_A": 14.0, "partner_thickness_A": 11.8, "wire_atoms_in_a_full_layer": 9, "wire_atoms_added_at_the_interface": -3, "wires_outer_layers": [{"atoms": 6, "spacing_from_the_partners_first_layer_A": 1.36}], "pairs_across_the_interface": {"Cu-N": {"shortest_A": 2.0, "within_2.44_A": {"pairs_per_nm2": 12.0, "mean_A": 2.01}}, "Cu-Si": {"shortest_A": 2.43, "within_2.92_A": {"pairs_per_nm2": 12.0, "mean_A": 2.51}}}, "work_of_parting_one_layer_within_the_wire_J_m2": 2.68, "found_by": "learned potentials' searches over translations and the number of the wire's atoms, with the lowest forms relaxed in r²SCAN. The orientation and termination were chosen, and the interface was kept sharp."}, "doubts": ["Some of these results are doubtful; see the notes after them."], "in_the_perfect_crystal": [{"defect": "Na on a site", "searched": {"PET-MAD": {"starts": 5, "forms": 1}, "r²SCAN": {"forms": 1}}, "forms": [{"form": "A", "Na": {"neighbours_A": {"Cu": [2.61, 2.61, 2.61, 2.61, 2.61, 2.61, 2.61, 2.61, 2.61, 2.61, 2.61, 2.61]}, "next_atom_beyond_those_A": 3.55, "Voronoi_volume_A3": 12.5, "from_the_nearest_Cu_site_A": 0.0, "Bader_charge_e": 0.74}, "over_the_lowest_form_eV": {"r²SCAN": 0.0}}], "lowest_form_over_the_lowest_state_of_Na_here_eV": {"r²SCAN": 0.0, "PBEsol": 0.0, "RPBE": 0.0}}, {"defect": "Na in place of Cu, with one Cu vacancy", "searched": {"PET-MAD": {"starts": 20, "forms": 6, "paths": 8}, "r²SCAN": {"forms": 2, "paths": 2}}, "forms": [{"form": "A", "Na": {"neighbours_A": {"Cu": [2.51, 2.52, 2.52, 2.52, 2.63, 2.63, 2.79, 2.8, 2.8, 2.8, 2.95, 3.2, 3.21]}, "next_atom_beyond_those_A": 3.61, "Voronoi_volume_A3": 14.6, "from_the_nearest_Cu_site_A": 0.47, "Bader_charge_e": 0.75}, "emptiest_Cu_site_before_it_was_emptied": {"neighbours_A": {"Cu": [2.53, 2.53, 2.53, 2.53, 2.53, 2.53, 2.53, 2.53, 2.53, 2.53, 2.53, 2.53]}, "next_atom_beyond_those_A": 3.58, "Voronoi_volume_A3": 11.4}, "nearest_atom_to_that_site_now_A": 2.06, "Na_to_that_A": 2.06, "over_the_lowest_form_eV": {"r²SCAN": 0.0}}, {"form": "B", "Na": {"neighbours_A": {"Cu": [2.6, 2.6, 2.6, 2.6, 2.6, 2.61, 2.61, 2.61, 2.62, 2.62, 2.62, 2.62]}, "next_atom_beyond_those_A": 3.54, "Voronoi_volume_A3": 12.6, "from_the_nearest_Cu_site_A": 0.02, "Bader_charge_e": 0.74}, "emptiest_Cu_site_before_it_was_emptied": {"neighbours_A": {"Cu": [2.53, 2.53, 2.53, 2.53, 2.53, 2.53, 2.53, 2.53, 2.53, 2.53, 2.53, 2.53]}, "next_atom_beyond_those_A": 3.58, "Voronoi_volume_A3": 11.4}, "nearest_atom_to_that_site_now_A": 2.43, "Na_to_that_A": 4.36, "over_the_lowest_form_eV": {"r²SCAN": 0.34}}], "lowest_form_over_the_lowest_state_of_Na_here_eV": {"r²SCAN": 0.81, "PBEsol": 0.9, "RPBE": 0.67}, "main_hops": [{"hop": 1, "between_forms": ["A", "A"], "atoms_that_move_A": [["Na", 1.6]], "Na_at_the_top": {"neighbours_A": {"Cu": [2.44, 2.45, 2.45, 2.45, 2.82, 2.82, 2.82, 2.82]}, "next_atom_beyond_those_A": 3.3, "Voronoi_volume_A3": 15.6, "Bader_charge_e": 0.76}, "top_over_its_two_ends_eV": {"r²SCAN": [0.09, 0.09]}, "top_over_the_lowest_form_eV": {"r²SCAN": 0.09}}, {"hop": 2, "between_forms": ["A", "B"], "atoms_that_move_A": [["Cu", 2.41]], "Cu_at_the_top": {"neighbours_A": {"Cu": [2.33, 2.34, 2.34, 2.35]}, "next_atom_beyond_those_A": 2.72, "Voronoi_volume_A3": 14.3, "Bader_charge_e": 0.03}, "top_over_its_two_ends_eV": {"r²SCAN": [0.8, 0.46]}, "top_over_the_lowest_form_eV": {"r²SCAN": 0.8}}], "lowest_route_in_any_direction": {"hops_in_a_repeat": 7, "repeat_A": 2.53, "highest_hop": 2, "migration_barrier_eV": {"r²SCAN": 0.8, "PBEsol": 0.82, "RPBE": 0.69}}}, {"defect": "Na as an interstitial, or on a site beside an interstitial Cu atom", "not_calculated": "The learned potential put this defect's forms, and any routes that it found, over 1 eV above another's."}], "at_the_interface": [{"defect": "Na on a site", "searched": {"PET-MAD": {"starts": 21, "forms": 5}, "r²SCAN": {"forms": 2}}, "forms": [{"form": "A", "Na": {"height_A": -0.3, "neighbours_A": {"N": [2.23, 2.5, 2.71], "Cu": [2.57, 2.62, 2.62, 2.71, 2.81, 2.84], "Si": [2.89, 2.92, 2.93]}, "next_atom_beyond_those_A": 3.11, "Voronoi_volume_A3": 14.4, "from_the_nearest_Cu_site_A": 0.71, "Bader_charge_e": 0.8}, "over_the_lowest_form_eV": {"r²SCAN": 0.0}}, {"form": "B", "Na": {"height_A": -1.8, "neighbours_A": {"N": [2.51], "Cu": [2.56, 2.6, 2.62, 2.71, 2.75, 2.94, 2.95], "Si": [2.92, 2.98]}, "next_atom_beyond_those_A": 3.17, "Voronoi_volume_A3": 15.9, "from_the_nearest_Cu_site_A": 1.05, "Bader_charge_e": 0.79}, "over_the_lowest_form_eV": {"r²SCAN": 0.09}}], "lowest_form_over_the_lowest_state_of_Na_here_eV": {"r²SCAN": 0.0, "PBEsol": 0.0, "RPBE": 0.0}}, {"defect": "Na in place of Cu, with one Cu vacancy", "searched": {"PET-MAD": {"starts": 102, "forms": 45, "paths": 128}, "r²SCAN": {"forms": 10, "paths": 10, "further_tops_looked_at": 2}}, "forms": [{"form": "A", "Na": {"height_A": -0.26, "neighbours_A": {"N": [2.39, 2.42, 2.48, 2.98], "Cu": [2.55, 2.62, 2.75, 2.99], "Si": [2.82, 3.0]}, "next_atom_beyond_those_A": 3.01, "Voronoi_volume_A3": 15.8, "from_the_nearest_Cu_site_A": 1.29, "Bader_charge_e": 0.82}, "emptiest_Cu_site_before_it_was_emptied": {"height_A": -0.68, "neighbours_A": {"N": [2.01]}, "next_atom_beyond_those_A": 2.46, "Voronoi_volume_A3": 12.8}, "nearest_atom_to_that_site_now_A": 1.62, "Na_to_that_A": 1.62, "over_the_lowest_form_eV": {"r²SCAN": 0.0}}, {"form": "B", "Na": {"height_A": -1.51, "neighbours_A": {"N": [2.56, 2.67], "Cu": [2.76, 2.77, 2.82, 2.88, 2.88, 2.93, 2.95, 2.96], "Si": [2.81, 2.85]}, "next_atom_beyond_those_A": 3.48, "Voronoi_volume_A3": 17.1, "from_the_nearest_Cu_site_A": 1.25, "Bader_charge_e": 0.8}, "emptiest_Cu_site_before_it_was_emptied": {"height_A": -0.68, "neighbours_A": {"N": [2.01]}, "next_atom_beyond_those_A": 2.46, "Voronoi_volume_A3": 12.8}, "nearest_atom_to_that_site_now_A": 1.5, "Na_to_that_A": 1.5, "over_the_lowest_form_eV": {"r²SCAN": 0.05}}, {"form": "C", "Na": {"height_A": -0.29, "neighbours_A": {"N": [2.28, 2.53, 2.61, 3.03], "Cu": [2.59, 2.74, 2.74, 2.9, 2.98, 3.0, 3.01], "Si": [2.82, 2.83, 2.95]}, "next_atom_beyond_those_A": 3.43, "Voronoi_volume_A3": 14.9, "from_the_nearest_Cu_site_A": 0.68, "Bader_charge_e": 0.81}, "emptiest_Cu_site_before_it_was_emptied": {"height_A": -0.68, "neighbours_A": {"N": [2.0]}, "next_atom_beyond_those_A": 2.41, "Voronoi_volume_A3": 12.2}, "nearest_atom_to_that_site_now_A": 1.6, "Na_to_that_A": 2.3, "host_atoms_well_off_their_sites": 1, "over_the_lowest_form_eV": {"r²SCAN": 0.99}}], "lowest_form_over_the_lowest_state_of_Na_here_eV": {"r²SCAN": 0.02, "PBEsol": 0.05, "RPBE": 0.04}, "main_hops": [{"hop": 1, "between_forms": ["one that isn't listed", "one that isn't listed"], "atoms_that_move_A": [["Cu", 2.03]], "Cu_at_the_top": {"height_A": -0.72, "neighbours_A": {"Si": [2.32], "Cu": [2.42, 2.48, 2.6, 2.62, 2.75], "N": [2.52, 2.62]}, "next_atom_beyond_those_A": 3.07, "Voronoi_volume_A3": 14.2, "Bader_charge_e": 0.06}, "top_over_the_lowest_form_eV": {"r²SCAN": 1.35}}, {"hop": 2, "between_forms": ["one that isn't listed", "one that isn't listed"], "atoms_that_move_A": [["Cu", 2.3], ["Cu", 2.24], ["Na", 1.45]], "Na_at_the_top": {"height_A": -1.94, "neighbours_A": {"Cu": [2.56, 2.64, 2.83, 2.85, 2.91, 3.01, 3.02, 3.07, 3.16, 3.26, 3.32, 3.33, 3.34], "N": [2.63, 3.2], "Si": [2.9, 3.21]}, "next_atom_beyond_those_A": 3.7, "Voronoi_volume_A3": 17.0, "Bader_charge_e": 0.8}, "top_over_the_lowest_form_eV": {"r²SCAN": 1.36}}, {"hop": 3, "between_forms": ["C", "B"], "atoms_that_move_A": [["Cu", 2.56], ["Na", 2.16], ["Cu", 1.57]], "Na_at_the_top": {"height_A": -0.29, "neighbours_A": {"N": [2.23, 2.48, 2.69], "Cu": [2.57, 2.6, 2.62, 2.74, 2.79, 2.86], "Si": [2.88, 2.9, 2.9]}, "next_atom_beyond_those_A": 3.08, "Voronoi_volume_A3": 14.3, "Bader_charge_e": 0.8}, "top_over_its_two_ends_eV": {"r²SCAN": [0.44, 1.38]}, "top_over_the_lowest_form_eV": {"r²SCAN": 1.43}}], "lowest_route_along_[-101]": {"highest_hop": 3, "migration_barrier_eV": {"r²SCAN": 1.43, "PBEsol": 1.47, "RPBE": 1.27}}, "lowest_route_along_[1-21]": {"highest_hop": 3, "migration_barrier_eV": {"r²SCAN": 1.43, "PBEsol": 1.47, "RPBE": 1.27}}}, {"defect": "Na as an interstitial, or on a site beside an interstitial Cu atom", "searched": {"PET-MAD": {"starts": 160, "forms": 24, "paths": 117}, "r²SCAN": {"forms": 2, "paths": 3, "further_tops_looked_at": 2}}, "forms": [{"form": "A", "Na": {"height_A": -0.3, "neighbours_A": {"N": [2.26, 2.5, 2.69], "Cu": [2.59, 2.62, 2.65, 2.71, 2.85, 2.89], "Si": [2.9, 2.94]}, "next_atom_beyond_those_A": 3.01, "Voronoi_volume_A3": 14.5, "from_the_nearest_Cu_site_A": 0.74, "Bader_charge_e": 0.8}, "Cu_atom_farthest_off_a_site": {"height_A": -1.17, "neighbours_A": {"N": [1.99], "Cu": [2.25, 2.39, 2.5, 2.58], "Si": [2.38]}, "next_atom_beyond_those_A": 2.71, "Voronoi_volume_A3": 13.1, "from_the_nearest_Cu_site_A": 1.85}, "Na_to_that_A": 3.09, "host_atoms_well_off_their_sites": 1, "over_the_lowest_form_eV": {"r²SCAN": 0.0}}, {"form": "B", "Na": {"height_A": -1.29, "neighbours_A": {"N": [2.1], "Cu": [2.38, 2.39, 2.39]}, "next_atom_beyond_those_A": 2.73, "Voronoi_volume_A3": 13.9, "from_the_nearest_Cu_site_A": 2.05, "Bader_charge_e": 0.76}, "over_the_lowest_form_eV": {"r²SCAN": 0.76}}], "lowest_form_over_the_lowest_state_of_Na_here_eV": {"r²SCAN": 0.3, "PBEsol": 0.23, "RPBE": 0.13}, "main_hops": [{"hop": 1, "between_forms": ["B", "A"], "atoms_that_move_A": [["Na", 3.59], ["Cu", 3.04], ["Cu", 2.94]], "Na_at_the_top": {"height_A": -0.98, "neighbours_A": {"N": [2.28, 2.4], "Cu": [2.3, 2.73, 2.77, 2.8], "Si": [2.58, 2.61]}, "next_atom_beyond_those_A": 3.01, "Voronoi_volume_A3": 14.5, "Bader_charge_e": 0.79}, "top_over_its_two_ends_eV": {"r²SCAN": [1.01, 1.77]}, "top_over_the_lowest_form_eV": {"r²SCAN": 1.77}}], "lowest_route_along_[-101]": {"hops_in_a_repeat": 6, "repeat_A": {"[-101]": 3.79, "[1-21]": 6.57}, "highest_hop": 1, "migration_barrier_eV": {"r²SCAN": 1.77, "PBEsol": 1.92, "RPBE": 1.54}}, "lowest_route_along_[1-21]": {"hops_in_a_repeat": 6, "repeat_A": {"[-101]": 3.79, "[1-21]": 6.57}, "highest_hop": 1, "migration_barrier_eV": {"r²SCAN": 1.77, "PBEsol": 1.92, "RPBE": 1.54}}}], "result": {"in the perfect crystal": {"carried_in_r²SCAN_by": "Na in place of Cu, with one Cu vacancy", "activation_energy_eV": {"r²SCAN": 1.61, "PBEsol": 1.72, "RPBE": 1.37}}, "along [-101]": {"carried_in_r²SCAN_by": "Na in place of Cu, with one Cu vacancy", "activation_energy_eV": {"r²SCAN": 1.45, "PBEsol": 1.52, "RPBE": 1.31}}, "along [1-21]": {"carried_in_r²SCAN_by": "Na in place of Cu, with one Cu vacancy", "activation_energy_eV": {"r²SCAN": 1.45, "PBEsol": 1.52, "RPBE": 1.31}}, "segregation_energy_eV_negative_if_bound": {"r²SCAN": -1.37, "PBEsol": -1.26, "RPBE": -1.33}, "easiest_top_over_the_lowest_state_in_the_perfect_crystal_eV": {"r²SCAN": 0.08, "PBEsol": 0.26, "RPBE": -0.02}, "easiest_direction_less_the_perfect_crystal_eV": {"r²SCAN": -0.16, "PBEsol": -0.2, "RPBE": -0.06}, "agreement": "The methods agree on the sign. In r²SCAN, PBEsol and RPBE the activation energy is lower along the interface. They span 0.14 eV, or 70% of the largest.", "with_the_segregation_energy_counted": {"about": "That difference plus the segregation energy is the change in the activation energy of the flux of Na, while it's dilute and in equilibrium with the perfect crystal. A strongly bound one soon fills its sites, and then gains less.", "easiest_direction_less_the_perfect_crystal_eV": {"r²SCAN": -1.53, "PBEsol": -1.46, "RPBE": -1.39}, "agreement": "The methods agree on the sign. In r²SCAN, PBEsol and RPBE that flux has a lower activation energy along the interface. They span 0.14 eV, or 9% of the largest."}, "log10_rates": {"about": "The common logarithm of (kT/h) exp(−E/kT), per second, with that activation energy as E. The prefactor is assumed, and entropies and correlation are left out, so it may be off by a few powers of ten.", "at_100_C": {"easiest direction": {"r²SCAN": -6.7, "PBEsol": -7.6, "RPBE": -4.8, "spread": 2.8}, "perfect crystal": {"r²SCAN": -8.9, "PBEsol": -10.3, "RPBE": -5.6, "spread": 4.7}}, "at_400_C": {"easiest direction": {"r²SCAN": 2.3, "PBEsol": 1.8, "RPBE": 3.3, "spread": 1.5}, "perfect crystal": {"r²SCAN": 1.1, "PBEsol": 0.3, "RPBE": 2.9, "spread": 2.6}}}}, "structures": {"of": "Na in place of Cu, with one Cu vacancy, at the interface, relaxed in r²SCAN", "cell_A": [[7.5849, 0.0, 0.0], [-3.7924, 6.5687, 0.0], [0.0, 0.0, 25.8632]], "interface_at_z_A": 12.93, "symbols": "Si Si Si N N N N Si Si Si N N N N Cu Cu Cu Cu Cu Cu Cu Cu Cu Si Si Si N N N N Si Si Si N N N N Si Si Si N N N N Si Si Si N N N N Si Si Si N N N N Si Si Si N N N N Cu Cu Cu Cu Cu Cu Cu Cu Cu Cu Cu Cu Cu Cu Cu Cu Cu Cu Cu Cu Cu Cu Cu Cu Cu Cu Cu Cu Cu Cu Cu Cu Cu Cu Cu Cu Cu Cu Cu Cu Cu Cu Cu Cu Cu Cu Cu Cu Cu Na", "lowest_form_A": [[0.22, 2.67, 22.4], [1.38, 5.42, 22.4], [-1.58, 5.06, 22.4], [0.01, 4.39, 22.44], [6.22, 1.98, 22.35], [2.78, 4.4, 22.35], [2.4, 0.21, 22.35], [3.6, 3.95, 23.8], [2.38, 1.15, 23.8], [5.42, 1.49, 23.8], [3.8, 2.2, 23.8], [-2.41, 4.61, 23.84], [1.02, 2.18, 23.84], [1.41, 6.37, 23.84], [2.53, 3.04, 25.83], [1.3, 5.21, 25.47], [3.7, 0.68, 25.83], [5.16, 2.87, 25.83], [3.75, 5.14, 25.85], [6.37, 0.77, 25.85], [0.07, 2.86, 25.47], [-1.35, 5.09, 25.47], [1.28, 0.68, 25.85], [0.15, 2.62, 13.6], [1.38, 5.44, 13.65], [-1.65, 5.1, 13.6], [-0.02, 4.37, 13.46], [6.16, 2.0, 13.67], [2.79, 4.49, 13.66], [2.46, 0.24, 13.62], [3.58, 3.99, 15.1], [2.41, 1.2, 15.07], [5.36, 1.53, 15.1], [3.78, 2.25, 15.03], [-2.4, 4.64, 15.11], [1.01, 2.21, 15.09], [1.33, 6.38, 15.13], [0.19, 2.68, 16.55], [1.37, 5.43, 16.57], [-1.58, 5.1, 16.55], [-0.01, 4.39, 16.53], [6.2, 1.97, 16.56], [2.78, 4.44, 16.57], [2.39, 0.25, 16.54], [3.6, 3.93, 18.01], [2.4, 1.18, 18.0], [5.37, 1.52, 18.01], [3.79, 2.22, 18.0], [-2.41, 4.64, 18.01], [1.0, 2.19, 18.01], [1.39, 6.37, 18.03], [0.2, 2.68, 19.47], [1.38, 5.42, 19.48], [-1.58, 5.08, 19.47], [0.0, 4.39, 19.48], [6.21, 1.97, 19.46], [2.79, 4.42, 19.46], [2.38, 0.23, 19.45], [3.6, 3.92, 20.91], [2.41, 1.17, 20.91], [5.38, 1.51, 20.91], [3.8, 2.2, 20.93], [-2.4, 4.62, 20.92], [1.01, 2.19, 20.92], [1.4, 6.36, 20.93], [3.8, 2.18, 1.98], [2.5, 4.39, 1.97], [1.27, 6.55, 1.94], [-1.21, 2.2, 1.96], [-2.51, 4.36, 1.95], [0.01, -0.01, 2.0], [1.27, 2.19, 1.94], [0.01, 4.37, 1.67], [-1.26, 6.51, 1.96], [5.08, 1.43, 4.0], [3.8, 3.63, 4.01], [2.54, 5.81, 4.02], [0.02, 1.44, 4.02], [-1.24, 3.64, 3.97], [-2.51, 5.8, 4.03], [2.53, 1.43, 4.01], [1.26, 3.63, 3.97], [0.02, 5.79, 3.96], [0.02, 2.87, 6.06], [-1.24, 5.06, 6.05], [1.27, 0.69, 6.07], [2.54, 2.88, 6.06], [1.27, 5.06, 6.05], [3.81, 0.69, 6.04], [5.08, 2.88, 6.06], [3.81, 5.07, 6.09], [6.35, 0.69, 6.07], [1.28, 2.12, 8.14], [0.02, 4.28, 8.1], [2.53, -0.05, 8.09], [3.81, 2.14, 8.1], [2.52, 4.34, 8.14], [5.09, -0.05, 8.07], [6.34, 2.12, 8.14], [-2.5, 4.34, 8.12], [0.02, -0.06, 8.18], [2.59, 1.4, 10.17], [1.3, 3.54, 10.23], [0.04, 5.7, 10.01], [5.04, 1.38, 10.17], [3.82, 3.64, 10.12], [2.51, 5.79, 10.25], [0.01, 1.42, 10.23], [-1.27, 3.57, 10.19], [-2.44, 5.8, 10.27], [6.23, 0.67, 12.25], [3.96, 5.2, 12.25], [1.24, 0.99, 12.22], [3.8, 0.14, 12.09], [3.98, 2.62, 12.67]], "top_of_the_easiest_route_A": [[0.22, 2.67, 22.4], [1.38, 5.42, 22.4], [-1.58, 5.06, 22.4], [0.01, 4.39, 22.44], [6.22, 1.98, 22.35], [2.78, 4.4, 22.35], [2.4, 0.21, 22.35], [3.6, 3.95, 23.8], [2.38, 1.15, 23.8], [5.42, 1.49, 23.8], [3.8, 2.2, 23.8], [-2.41, 4.61, 23.84], [1.02, 2.18, 23.84], [1.41, 6.37, 23.84], [2.53, 3.04, 25.83], [1.3, 5.21, 25.47], [3.7, 0.68, 25.83], [5.16, 2.87, 25.83], [3.75, 5.14, 25.85], [6.37, 0.77, 25.85], [0.07, 2.86, 25.47], [-1.35, 5.09, 25.47], [1.28, 0.68, 25.85], [0.2, 2.6, 13.56], [1.37, 5.48, 13.67], [-1.62, 5.01, 13.63], [0.02, 4.36, 13.53], [6.17, 2.02, 13.63], [2.79, 4.57, 13.71], [2.42, 0.17, 13.6], [3.58, 3.98, 15.1], [2.4, 1.14, 15.07], [5.34, 1.56, 15.07], [3.74, 2.24, 14.97], [-2.39, 4.6, 15.14], [1.0, 2.16, 15.08], [1.32, 6.42, 15.14], [0.19, 2.67, 16.53], [1.38, 5.44, 16.57], [-1.57, 5.07, 16.57], [0.01, 4.39, 16.53], [6.18, 1.99, 16.54], [2.79, 4.44, 16.57], [2.39, 0.23, 16.55], [3.59, 3.93, 18.01], [2.4, 1.18, 18.0], [5.37, 1.53, 18.0], [3.79, 2.21, 17.98], [-2.41, 4.62, 18.02], [0.99, 2.18, 18.0], [1.4, 6.38, 18.03], [0.2, 2.68, 19.46], [1.39, 5.43, 19.48], [-1.58, 5.08, 19.48], [0.0, 4.39, 19.47], [6.2, 1.98, 19.46], [2.79, 4.41, 19.46], [2.39, 0.23, 19.45], [3.6, 3.92, 20.91], [2.41, 1.17, 20.91], [5.38, 1.51, 20.91], [3.8, 2.2, 20.93], [-2.4, 4.62, 20.93], [1.01, 2.19, 20.92], [1.41, 6.36, 20.93], [3.8, 2.17, 1.98], [2.5, 4.39, 1.97], [1.26, 6.54, 1.94], [-1.21, 2.19, 1.96], [-2.51, 4.36, 1.95], [0.01, -0.01, 2.01], [1.27, 2.19, 1.95], [0.01, 4.36, 1.67], [-1.26, 6.5, 1.96], [5.08, 1.42, 4.01], [3.8, 3.62, 4.01], [2.53, 5.81, 4.02], [0.02, 1.43, 4.03], [-1.23, 3.62, 3.97], [-2.51, 5.8, 4.03], [2.54, 1.42, 4.02], [1.27, 3.62, 3.99], [0.02, 5.78, 3.97], [0.03, 2.85, 6.07], [-1.24, 5.04, 6.04], [1.28, 0.67, 6.1], [2.54, 2.87, 6.08], [1.27, 5.05, 6.07], [3.81, 0.67, 6.05], [5.08, 2.87, 6.04], [3.78, 5.07, 6.07], [6.35, 0.68, 6.08], [1.3, 2.1, 8.19], [0.04, 4.25, 8.1], [2.56, -0.1, 8.11], [3.83, 2.13, 8.11], [2.5, 4.32, 8.2], [5.1, -0.05, 8.12], [6.36, 2.1, 8.13], [-2.56, 4.35, 8.04], [0.02, -0.05, 8.18], [2.66, 1.29, 10.13], [0.7, 2.67, 10.54], [0.12, 5.61, 10.06], [5.08, 1.41, 10.22], [3.79, 3.59, 10.16], [2.58, 5.82, 10.24], [-1.36, 3.65, 9.99], [-2.49, 5.81, 10.23], [6.23, 0.6, 12.24], [5.45, 3.14, 12.12], [3.96, 5.14, 12.24], [1.13, 0.89, 12.14], [3.82, 0.21, 12.11], [2.96, 2.62, 12.64]]}, "notes_on_the_results": {"doubts": ["For Na in place of Cu, with one Cu vacancy, at the interface: its highest hop along [-101] moves 3 atoms at once, by 6.3 Å in all, in a cell only 7.6 Å wide, so its barrier may depend on that width.", "For Na in place of Cu, with one Cu vacancy, at the interface: its highest hop along [1-21] moves 3 atoms at once, by 6.3 Å in all, in a cell only 7.6 Å wide, so its barrier may depend on that width.", "For Na as an interstitial, or on a site beside an interstitial Cu atom, at the interface: it probably lies lower just beyond the searched zone, so it may not stay at the interface.", "For Na as an interstitial, or on a site beside an interstitial Cu atom, at the interface: its highest hop along [-101] moves 3 atoms at once, by 9.6 Å in all, in a cell only 7.6 Å wide, so its barrier may depend on that width.", "For Na as an interstitial, or on a site beside an interstitial Cu atom, at the interface: its highest hop along [1-21] moves 3 atoms at once, by 9.6 Å in all, in a cell only 7.6 Å wide, so its barrier may depend on that width."]}, "run_times": ["search for forms and paths on the learned potential PET-MAD, 20 runs (107 to 117 atoms): 2 to 2,418 s each on 8 vCPUs (AMD EPYC, Intel Xeon).", "search for forms and paths on the learned potential PET-MAD, 4 runs (115 to 117 atoms): 43 to 3,177 s each on 16 vCPUs (AMD EPYC).", "force constants on the learned potential PET-MAD, from which DFT's optimiser starts, 11 runs (115 to 117 atoms): 37 to 263 s each on 8 vCPUs (AMD EPYC, Intel Xeon).", "r²SCAN relaxations of forms, paths and saddles in the DFT code, 15 runs (115 to 117 atoms): 11 to 88 s each on one H100.", "r²SCAN single point, with a search for lower electronic states, in the DFT code, 17 runs (107 to 117 atoms): 29 to 46 s each on one H100.", "PBEsol stresses of the perfect crystal, for its lattice, in the DFT code (1 atoms): 4 s on 16 vCPUs (AMD EPYC).", "PBEsol single point, with a search for lower electronic states, in the DFT code, 10 runs (107 to 117 atoms): 21 to 32 s each on one H100.", "RPBE stresses of the perfect crystal, for its lattice, in the DFT code (1 atoms): 5 s on 16 vCPUs (AMD EPYC).", "RPBE single point, with a search for lower electronic states, in the DFT code, 10 runs (107 to 117 atoms): 21 to 42 s each on one H100.", "r²SCAN single point, with a search for lower electronic states, in the DFT code (116 atoms): 39 s on one H200.", "PBEsol single point, with a search for lower electronic states, in the DFT code (116 atoms): 24 s on one H200.", "RPBE single point, with a search for lower electronic states, in the DFT code (116 atoms): 19 s on one H200.", "r²SCAN relaxations of forms, paths and saddles in the DFT code, 5 runs (107 to 108 atoms): 197 to 404 s each on 8 vCPUs (AMD EPYC 9755)."]}